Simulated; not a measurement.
{"formula": "CdO", "space_group": "Pm-3m", "property": "plasma frequency and Fermi velocity", "method": {"name": "r²SCAN", "program": "The DFT code and BoltzTraP2 26.3.1", "known_error": "In our tests on 28 metals, its plasma frequencies missed the measured ones by 13% in the median and were mostly too high, most of all in the magnets Fe and FeSn, at 1.7 and 2.6 times the measured."}, "notes": ["BoltzTraP2 interpolated the bands from 670 irreducible k-points. The sums over the Fermi surface are at 300 K, without spin–orbit coupling. The plasma frequency is Drude's, unscreened. All electrons are taken to have one mean free path λ, which isn't calculated. Correlations that make electrons heavier are left out."], "values": {"plasma_frequency_eV": 1.11, "rms_fermi_velocity_1e5_m_per_s": 2.87, "resistivity_times_mean_free_path_1e-16_ohm_m2": 218}, "structure": {"cell": {"a": 2.889}, "sites": [["Cd", "1a", 0, 0, 0], ["O", "1b", 0.5, 0.5, 0.5]], "relaxed_in": "r²SCAN", "starting_structure": "a calculated one from the Materials Cloud three-dimensional crystals database, as copied in the data set Massive Atomic Diversity"}, "ground_state": {"method": "r²SCAN", "program": "dft", "energy_above_hull_meV_per_atom": 424, "magnetic_order": "none"}, "notes_on_the_results": {"notes": ["On their own k-mesh, these sums have 0.069 states per eV and atom at the Fermi level.", "The remaining notes are on the crystal's structure and ground state.", "The crystal lies 424 meV per atom above another structure of this formula, a measured one (COD 9006671) in space group Fm-3m."]}, "run_times": {"this_property": ["r²SCAN single point with band energies, 5 runs (2 atoms, 2,048 k-points): from 4 s (bands at 320 k-points) to 10 s (bands at 280 k-points) on 4 vCPUs, summing to 34 s.", "BoltzTraP2, band interpolation and Boltzmann transport, 3 runs (2 atoms, 3 bands): from 8 s (110 irreducible k-points) to 19 s (670 irreducible k-points) on 4 vCPUs (AMD EPYC), summing to 36 s.", "Together these used 4.7 vCPU-minutes."]}}